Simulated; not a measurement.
{"step": "Rh(acac)(cod)* → Rh(CH3C(O)CHC(CH2)O)(cod)* + H*", "covered_by": "H*, 8 in the cell, or 5.1 a nm²", "abbreviations": {"acac": "acetylacetonate, C5H7O2", "cod": "1,5-cyclooctadiene, C8H12"}, "face": "Rh(111)", "about": "Part of a network of reactions for the thermal atomic layer deposition of Rh on itself. The slab was cut from the crystal at rev-vdW-DF2's lattice (a = 3.811 Å), and is 6.6 Å thick, with its lowest 50% of atoms held. In rev-vdW-DF2's tests of this slab with Cl, CO and an adatom, a finer k-mesh than the energies' moved an energy of adsorption by up to 0.01 eV (0.6%), a wider cell (where the site was the same) by 0.04 eV (2.1%), and more held layers by 0.06 eV (3.0%), where the percentages are of those energies' mean size. The clean slab has no moment in rev-vdW-DF2, but r²SCAN+rVV10 has a magnetic state that is 3 meV an atom lower, which isn't used.", "method": "Plane-wave PAW DFT in our DFT code. rev-vdW-DF2 made the structures and vibrations, from starts that learned potentials proposed, and r²SCAN+rVV10, optB88-vdW and RPBE are single points on those structures. optB88-vdW is close kin to rev-vdW-DF2, so their agreement shows little. RPBE has no dispersion, so it binds large fragments too weakly, to the slab and to each other. A star marks what is adsorbed. Energies are electronic, with no zero-point energy unless they say so. PET-MAD ran with D3 dispersion. The slab is Rh100, with its lowest 50 atoms held, in a cell of 1.57 nm² by 25 Å, with a dipole correction. Its k-mesh is 2×2 shifted for structures and 3×3 for energies, which are extrapolated from a Gaussian smearing of 0.2 eV. Each energy had a search for lower electronic states. rev-vdW-DF2's also tested for a magnet, and the other methods have spin only where it found one. In a bond or a structure the slab's atoms are marked (s) and the layer's (l), and z is from the slab's highest atom under the layer alone. Atoms count as bonded within 1.22 times the sum of their covalent radii plus 0.1 Å, and hollows of different stacking aren't told apart. Wavenumbers are with the slab held still, so by the reduced mass the stretch of a bond to one of its atoms is too low, by up to about half where that atom is much the lighter. The layer is held still too, so the stretch of a heavy atom's bond to one of its light atoms can be several times too low. The layer's copies are spectators, and whatever the equation names is added to them. Every structure has that same count, which stay whole on the slab but are arranged anew, and its energy is taken against the layer alone, as its own search arranged it, which needn't be the lowest way. What is added can squeeze the spectators into the rest of a small cell, which can cost more than on a wide face at this coverage. Only a metal atom that is added, bare or in a complex, may bond to spectators, and not if one of its ligands is their like. Any other bond to one counts as another species, and so as another step. Whether such a layer would form, or last at a process's temperature, isn't tested here. Each reactant and product is at its lowest found, in a cell of its own with the whole layer. But Rh(acac)(cod)* was sought by landing the free molecule, so a lower form may lie behind a barrier. A path may pass through such a form, and the values still count from the given one.", "the_layer_alone_in_rev-vdW-DF2": {"copies_by_their_bonds": {"H to 3 Rh": 8}}, "search": "The learned potential PET-MAD began 18 scans and 40 guesses with the bonds half made, tried tops in 64 further arrangements of the spectators, and refined the lowest. DFT tried 3 of its lowest paths, and a lower one may exist. Moves between sites, of the spectators too, are taken to be faster than the step.", "known_errors": ["Against 15 barriers of small molecules on Ru, Rh, Ir and NiAl, derived from measurements (three are those of functionals that match molecular beams, one of them RPBE), the mean absolute error was 0.41 eV (46% of the mean size) in rev-vdW-DF2, 0.50 (55%) in r²SCAN+rVV10, 0.35 (39%) in optB88-vdW and 0.16 (18%) in RPBE. On average rev-vdW-DF2 put the 7 from the gas 0.56 eV (77%) too low, the 5 splittings on the surface 0.29 eV (31%) too low and the 3 recombinations 0.28 eV (22%) too high. In rev-vdW-DF2, 29 differences between them of over 0.2 eV (0.87 on average) were 58% off, and 86% had the right sign. So rev-vdW-DF2 missed our pass mark (0.2 eV and 25%, with differences under 50% off and 85% right in sign). RPBE met it. Trends between faces are barely tested. No measured case had a halogen, a precursor or a large ligand, or was on Mo or a silicide.", "In all 26 whole reactions that were checked against tabulated enthalpies (of metal halides, carbonyls and RuO₄), all four methods put the way from the gaseous precursor to the film too far uphill, by a mean 1.6 to 1.9 eV a molecule (47% to 57% of the mean size). Their spread doesn't show this error, and how it's shared among the steps is unknown.", "That check is of clean faces. Among spectators only two values were checked, water's binding among O on Ru and CO's barrier to burning among O on Rh (with 0.44 of a layer, against the measured 0.5), and the mean absolute error was 0.18 eV (20% of the mean size) in rev-vdW-DF2, 0.33 (37%) in r²SCAN+rVV10, 0.18 (21%) in optB88-vdW and 0.27 (30%) in RPBE. These are too few for a pass.", "A lower arrangement may exist. A fragment that is no step's reactant has seldom had such a start.", "Of 161 random states and tops on covered faces, a search twice as long from another seed found one lower by over 0.1 eV for 29 (18%), by 1.12 eV at most, and only a higher one for 25. It found one for 1 of the 2 that had none.", "In 14 random cases with no spin in the narrower cells, VASP's r²SCAN+rVV10 gave the saddles' heights over their two ends within 0.008 eV of this program's on average (1.0% of their mean size), and 0.04 eV at worst."], "outcome": "The top is a saddle that was converged on DFT's forces, with a negative curvature along its mode. DFT relaxations from its two sides gave the structures before and after it. Those could stop at 0.05 eV/Å, so either may be a shelf and no true minimum.", "top_above_the_reactants_eV": {"covered": {"rev-vdW-DF2": 0.46, "r²SCAN+rVV10": 0.4, "optB88-vdW": 0.56, "RPBE": 0.58, "range": "0.18 eV, 36% of their mean size (0.16 eV without RPBE)"}, "clean": {"rev-vdW-DF2": 0.44, "r²SCAN+rVV10": 0.38, "optB88-vdW": 0.55, "RPBE": 0.55}}, "top_above_the_free_molecule_eV": {"covered": {"rev-vdW-DF2": -2.14, "r²SCAN+rVV10": -2.9, "optB88-vdW": -2.1, "RPBE": 1.23, "range": "4.13 eV, 197% of their mean size (0.80 eV without RPBE)", "signs": "differ, but only by RPBE's"}, "clean": {"rev-vdW-DF2": -2.24, "r²SCAN+rVV10": -2.99, "optB88-vdW": -2.2, "RPBE": 1.06}}, "rise_of_the_top_from_the_clean_face_eV": {"rev-vdW-DF2": 0.11, "r²SCAN+rVV10": 0.09, "optB88-vdW": 0.1, "RPBE": 0.17, "range": "0.08 eV, 68% of their mean size (0.02 eV without RPBE)", "signs": "agree"}, "rates": {"about": "By transition-state theory, at kT/h over the highest in free energy of the top and the two sides, with no tunnelling, diffusion or count of equivalent paths. Where two fragments meet, a constant is per site, and is to be multiplied by both coverages. The adsorbate's atoms vibrate harmonically on a rigid slab, with imaginary modes and those under 50 cm⁻¹ raised to that, which understates the entropy of what is loosely bound. They leave out the layer's own vibrations and the entropy of its arrangements. The products apart have no energy here, so no rise to them is counted.", "°C": [200, 300, 400], "forward": {"rev-vdW-DF2_zero_point_change_to_the_top_eV": -0.15, "rev-vdW-DF2_prefactor_over_the_top_at_300_°C_per_s": "4.8e+12", "log10_rate_constant_per_s": {"rev-vdW-DF2": [9.4, 10.0, 10.4], "r²SCAN+rVV10": [10.0, 10.5, 10.9], "optB88-vdW": [8.3, 9.1, 9.7], "RPBE": [8.1, 8.9, 9.5], "range": [1.9, 1.6, 1.4], "range_without_RPBE": [1.7, 1.4, 1.2]}}, "from_the_gas": {"about": "Of an ideal gas that is trapped at every collision, and then either leaves or takes this step, on 15 sites a nm². It assumes a free way to where the path begins, which may be a ready hole in the layer, so the real chance may be orders of magnitude lower.", "collisions_per_site_and_s_at_10_Pa": [4600.0, 4200.0, 3800.0], "log10_chance_per_collision_if_the_way_in_is_free": {"rev-vdW-DF2": [0.0, 0.0, 0.0], "r²SCAN+rVV10": [0.0, 0.0, 0.0], "optB88-vdW": [0.0, 0.0, 0.0], "RPBE": [-18.9, -16.9, -15.4], "range": [18.9, 16.9, 15.4], "range_without_RPBE": [0.0, 0.0, 0.0]}}}, "in_rev-vdW-DF2": {"apart": {"Rh(acac)(cod)*": "Rh to 2 Rh; C to 1 Rh (×3); O to 1 Rh (×2)", "H*": "H to 3 Rh"}, "along_the_path": {"before": {"eV_against_the_top_on_the_structures_mesh": -0.44, "parting_C11–H13_Å": 1.1, "bonded": "Rh to 2 Rh; C to 1 Rh (×3); O to 1 Rh (×2)"}, "top": {"eV_against_the_top_on_the_structures_mesh": 0.0, "parting_C11–H13_Å": 1.4, "bonded": "Rh to 2 Rh; C to 1 Rh (×4); O to 1 Rh (×2); H to 1 Rh"}, "after": {"eV_against_the_top_on_the_structures_mesh": -0.44, "parting_C11–H13_Å": 2.24, "bonded": "Rh to 1 Rh; C to 1 Rh (×4); O to 1 Rh (×2); H to 3 Rh"}}, "at_the_top": {"bonds_to_the_slab_Å": {"Rh1–Rh(s)": [3.03, 3.13], "C6–Rh(s)": [2.24], "O7–Rh(s)": [2.12], "C8–Rh(s)": [2.15], "C10–Rh(s)": [2.23], "C11–Rh(s)": [2.28], "H13–Rh(s)": [1.76], "O15–Rh(s)": [2.15]}, "own_bonds_Å": {"C2–C6": 1.51, "Rh1–O7": 2.1, "C6–O7": 1.36, "C6–C8": 1.43, "C8–C10": 1.46, "C10–C11": 1.46, "C11–H13": 1.4, "Rh1–O15": 2.12, "C10–O15": 1.35, "Rh1–C16": 2.13, "Rh1–C18": 2.12, "C16–C18": 1.41, "C18–C20": 1.52, "C20–C23": 1.54, "Rh1–C26": 2.11, "C23–C26": 1.51, "Rh1–C28": 2.14, "C26–C28": 1.41, "C28–C30": 1.52, "C16–C33": 1.51, "C30–C33": 1.54}, "bader_charge_e": -0.24, "bader_charges_e": {"Rh1": 0.64, "C2": 0.02, "C6": 0.52, "O7": -1.03, "C8": -0.08, "C10": 0.55, "C11": -0.09, "O15": -1.04, "C16": -0.08, "C18": -0.07, "C20": 0.05, "C23": 0.06, "C26": -0.07, "C28": -0.09, "C30": 0.04, "C33": 0.04}, "work_function_eV": {"the_layer_alone": 5.48, "with_it": 4.05}, "wavenumbers_cm-1": "684i 45 53 69 75 90 98 125 162 169 186 189 236 241 245 252 265 282 304 332 334 371 378 387 393 404 426 447 481 499 509 538 565 602 663 666 686 767 778 808 812 818 850 852 859 869 875 899 946 959 962 979 985 991 1001 1049 1050 1058 1074 1105 1134 1152 1168 1191 1212 1213 1224 1259 1261 1269 1284 1298 1317 1340 1347 1352 1373 1391 1395 1409 1420 1424 1431 1447 1453 1464 1474 2734 2875 2891 2899 2904 2915 2925 2941 2946 2950 2954 2989 2997 3017 3020 3022 3043 3082", "to_the_nearest_spectators_Å": ["H17–H(l) 2.43", "H29–H(l) 2.71", "H9–H(l) 2.76"], "structure_Å": "Rh1 0.00 0.00 2.71; C2 -4.17 -0.06 2.82; H3 -4.48 -1.02 2.36; H4 -3.92 -0.28 3.87; H5 -5.02 0.64 2.79; C6 -2.94 0.50 2.15; O7 -1.95 -0.42 2.06; C8 -2.75 1.92 2.17; H9 -3.59 2.50 2.57; C10 -1.49 2.65 2.09; C11 -1.44 4.08 2.41; H12 -2.33 4.49 2.90; H13 -1.31 5.00 1.37; H14 -0.49 4.38 2.87; O15 -0.31 1.99 2.05; C16 2.05 0.39 3.17; H17 2.40 1.19 2.51; C18 1.23 0.74 4.26; H19 0.94 1.80 4.36; C20 1.16 -0.09 5.54; H21 1.09 0.58 6.41; H22 2.10 -0.65 5.65; C23 -0.04 -1.04 5.51; H24 0.11 -1.89 6.20; H25 -0.94 -0.51 5.87; C26 -0.34 -1.53 4.11; H27 -1.38 -1.86 3.95; C28 0.60 -2.00 3.17; H29 0.20 -2.67 2.39; C30 2.10 -2.15 3.42; H31 2.48 -2.95 2.76; H32 2.26 -2.51 4.46; C33 2.90 -0.86 3.16; H34 3.75 -0.76 3.86; H35 3.36 -0.94 2.15; Rh(s) -0.30 1.47 -0.04; Rh(s) 0.99 -0.86 -0.03; Rh(s) -3.12 1.42 0.11; Rh(s) -1.72 -0.85 -0.01; Rh(s) -1.69 3.78 0.17; H(l) 2.36 3.04 0.93; H(l) -1.71 -3.93 0.94; H(l) -5.77 3.01 0.96"}}, "notes": ["In RPBE the reactant lies above the free molecule at this structure, so barriers and rates from that state mean little there."], "doubts": ["The barrier to getting through the layer from the gas has no estimate here, and may be what limits this step."], "run_times": ["a search for a fragment's layers with the learned potential PET-MAD (137 atoms): 1,607 s on 16 vCPUs (AMD EPYC).", "anneals by molecular dynamics, and relaxations with a learned potential, and not DFT (108 atoms): 67 s on one shared H100.", "relaxations with a learned potential, and not DFT (108 atoms): 1 s on one shared H100.", "rev-vdW-DF2 relaxation of a slab in our DFT code, 4 runs (108 atoms): 54 to 100 s each on 16 vCPUs (AMD EPYC, Intel Xeon).", "rev-vdW-DF2 single point on a slab in our DFT code, with a search for lower electronic states, 4 runs (108 to 143 atoms): 47 to 1,154 s each on 16 vCPUs (AMD EPYC).", "a search for a fragment's poses with the learned potential PET-MAD (135 atoms): 2,110 s on 16 vCPUs (AMD EPYC).", "a search for a step's saddles with the learned potential PET-MAD, 2 runs (135 to 143 atoms): 1,804 to 2,354 s each on 16 vCPUs (AMD EPYC).", "a search for a fragment's poses among spectators with the learned potential PET-MAD (143 atoms): 1,866 s on 16 vCPUs (Intel Xeon).", "rev-vdW-DF2 search for a saddle and its ends in our DFT code, with the learned potential PET-MAD choosing the steps (143 atoms): 2,379 s on 16 vCPUs (AMD EPYC).", "r²SCAN+rVV10 single point on a slab in our DFT code, with a search for lower electronic states, 2 runs (108 to 143 atoms): 353 to 612 s each on 16 vCPUs (AMD EPYC, Intel Xeon).", "optB88-vdW single point on a slab in our DFT code, with a search for lower electronic states, 2 runs (108 to 143 atoms): 99 to 240 s each on 16 vCPUs (AMD EPYC, Intel Xeon).", "RPBE single point on a slab in our DFT code, with a search for lower electronic states, 2 runs (108 to 143 atoms): 66 to 184 s each on 16 vCPUs (AMD EPYC, Intel Xeon).", "rev-vdW-DF2 force constants of an adsorbate by finite differences in our DFT code, 6 runs (143 atoms): 1,166 to 4,813 s each on 16 vCPUs (AMD EPYC, Intel Xeon)."]}